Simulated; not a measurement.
{"formula": "FePt", "space_group": "P4/mmm", "property": "thermal expansion", "method": {"name": "the quasi-harmonic approximation to first order (Grüneisen's relation), by finite displacements in r²SCAN", "program": "The DFT code for the forces and stresses, with our own scripts for the phonons and their sums", "known_error": "In our test of r²SCAN on 24 metals, mostly elements, the mean coefficient near 300 K was typically 10% from the measured one, and nine in ten were within 27%, while along an axis r²SCAN and PBEsol differed by up to 7 × 10⁻⁶/K in seven metals, and by 17 in a layered one."}, "notes": ["The phonons are frozen waves at 8 special wavevectors, in supercells of up to 12 atoms, with the crystal pulled and pushed by up to 0.8%.", "The wavevectors were chosen by the learned potential PET-OMat, which gives 12.1 × 10⁻⁶/K for the mean coefficient, on a structure that the potential relaxed and DFT didn't. In our tests such a set typically missed a denser one's mean coefficient by 1%, and one time in ten by 4%, and an axis by three times as much.", "The modes and the stiffness are kept as at 0 K, so above 300 K a real crystal's coefficient usually rises further than these do.", "The full quasi-harmonic approximation, which lets the crystal soften as it swells, is no surer than the first order. Here it takes each frequency as a straight line in the strain, which raised its value by 1 to 8% in our test on seven cubic crystals.", "In our test, a finer set of wavevectors typically moved the Grüneisen parameter of a group of modes by under 0.1, but by up to 0.4, and its mean frequency by up to 6%.", "In a metal the axes are much less sure than their mean.", "Left out are defects, melting and other changes of phase, and any anharmonicity beyond the modes' shift with strain.", "The spins are held in their order of 0 K at every temperature, so the change of volume as that order is lost, as in Invar, is left out too, as is their heat capacity.", "Heat's excitation of an ion's low-lying d or f levels isn't calculated, so where such levels are unequally filled the axes can be far off.", "In our test of r²SCAN on magnetic metals, the mean coefficient was 1% too high for Fe, 18% too high for Co, 19% too low for Ni (against values from memory), and 2.4 times the measured one for Cr, which is near its Néel point.", "The electrons are smeared by 0.25 eV, which weakens any anomaly that comes from the Fermi surface.", "A mean coefficient is over the directions, and at one temperature unless a range is named. The bulk moduli are Reuss's bound. Those at 0 and 300 K are the static lattice's at those temperatures' volumes, so they have only the softening that comes from swelling. The modes are grouped by frequency, and their Grüneisen parameters are weighted by heat capacity. Those, the thermal pressures and any compliances are at the volume of 0 K with zero-point motion, and the mean coefficient is the thermal pressure over three times the modulus there.", "The values leave out spin–orbit coupling.", "The remaining notes are on the crystal's structure and ground state.", "r²SCAN can give a metal moments that are too large, or that the real one lacks, and can choose the wrong order."], "caution": "Some of these results are doubtful; see the notes after them.", "values": {"mean_linear_expansion_at_300_K_1e-6_per_K": 11.6, "expansion_by_axis_at_300_K_1e-6_per_K": {"a": 17.6, "b": 17.6, "c": -0.5}, "thermal_pressure_by_axis_at_300_K_MPa_per_K": {"a": 8.2, "b": 8.2, "c": 5.7}, "compliances_at_0_K_per_TPa": {"S11 + S12": 3.45, "S13": -1.86, "S33": 5.22}, "mean_linear_expansion_by_temperature_1e-6_per_K": {"100 K": 8.3, "200 K": 10.9, "300 K": 11.6, "400 K": 11.8, "500 K": 12.0, "700 K": 12.2, "1000 K": 12.3, "1300 K": null}, "mean_linear_expansion_from_300_to_1000_K_1e-6_per_K": 12.1, "fully_quasi_harmonic_expansion_at_300_K_1e-6_per_K": 12.8, "electrons_part_of_expansion_1e-6_per_K": 0.1, "mean_gruneisen_parameter_at_300_K": 2.57, "mean_frequency_by_third_of_the_modes_cm-1": {"lowest": 80, "middle": 156, "highest": 213}, "gruneisen_parameter_by_third_of_the_modes": {"lowest": 2.7, "middle": 2.6, "highest": 2.5}, "part_of_mean_expansion_by_third_of_the_modes_1e-6_per_K": {"lowest": 4.2, "middle": 3.8, "highest": 3.5}, "thermal_pressure_at_300_K_MPa_per_K": 7.4, "zero_point_swelling_percent_of_volume": 0.38, "volume_at_300_K_Å3_per_atom": 14.07, "density_at_300_K_g_per_cm3": 14.81, "static_bulk_modulus_GPa": 216, "bulk_modulus_at_0_K_GPa": 213, "bulk_modulus_at_300_K_GPa": 206, "heat_capacity_at_constant_pressure_at_300_K_J_per_K_mol_atoms": 24.8, "specific_heat_at_300_K_J_per_g_K": 0.198, "electrons_part_of_heat_capacity_J_per_K_mol_atoms": 0.4}, "measured": ["The measured bulk modulus is 208.1 GPa, at 293 K, by electromagnetic acoustic resonance, on a polycrystal (Nakamura et al., Journal of Applied Physics, 2013).", "Measured on FePt (L1_0 tetragonal, P4/mmm): bulk modulus 231 GPa (300 K, high-pressure synchrotron powder XRD).", "Measured on PtFe (tetraferroplatinum, tetragonal, P4/mmm): density 15.16 g/cm³.", "Measured on PtFe (tetraferroplatinum, P4/mmm): density 15.07 g/cm³.", "Measured: volume 13.80 Å³/atom (diffraction).", "Measured: volume 13.70 Å³/atom (diffraction)."], "structure": {"cell": {"a": 2.732, "c": 3.726}, "sites": [["Fe", "1a", 0, 0, 0], ["Pt", "1d", 0.5, 0.5, 0.5]], "relaxed_in": "r²SCAN", "starting_structure": "a measured one from the Crystallography Open Database"}, "ground_state": {"method": "r²SCAN", "program": "dft", "energy_above_hull_meV_per_atom": 0, "magnetic_order": "ferromagnetic"}, "notes_on_the_results": {"notes": ["By 1300 K its length along an axis has changed by over 1.7%, beyond which this first-order theory isn't trusted. At face value, and if the crystal stays solid, its mean coefficient is 12.5 × 10⁻⁶/K at 1300 K, which isn't counted as a result.", "No mode at these wavevectors has a negative Grüneisen parameter.", "In DFT the crystal passes our test of stability at the wavevectors that give these numbers, near the volume that zero-point motion gives it. It is stable throughout the zone in the learned potential PET-OMat, on a structure that the potential relaxed and DFT didn't.", "A separate calculation of its harmonic spectrum, by frozen waves, found no imaginary mode at its own wavevectors."]}, "run_times": {"this_property": ["The learned potential PET-OMat, relaxation, and quasi-harmonic phonons in supercells (2-atom unit cell): 29 s on 4 vCPUs (Intel Xeon).", "r²SCAN single point, 18 runs (spin-polarised): from 17 s (2 atoms, 7,776 k-points) to 67 s (4 atoms, 432 k-points) on 4 vCPUs, summing to 14 min.", "r²SCAN single point, 48 runs (12 atoms, spin-polarised): from 45 s to 2.9 min (both of those: 144 k-points) on 16 vCPUs, summing to 76 min.", "Together these used 21 vCPU-hours."]}}